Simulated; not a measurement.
{"material": "amorphous SiO₂/largely crystalline HfO₂ with an oxide layer of 50% Cs and 50% Tl", "family": "dipole layers between amorphous silica and largely crystalline hafnia", "design": {"dopant": "Tl", "codopant": "Cs", "share": 50}, "added_cations_1e14_per_cm2": {"Cs": 3.63, "Tl": 3.63}, "method": "Learned potentials made this structure. NEP89 quenched the two films, and PET-MAD relaxed them, and then, with every mass set to 25 u, melted the middle of the stack at 5000 K, held it at 3200 K for 4.5 ps, cooled it to 1400 K in 9 ps and then to 100 K, and relaxed it. r²SCAN at 500 eV (PAW, Γ point, dipole correction) then relaxed it for up to 12 steps, towards 0.12 eV/Å. Atoms tagged 0 stayed where the potentials put them, and those tagged 2 moved as one body. The undoped stacks' and crystalline oxides' values were calculated beforehand in the DFT code, with the same PAW files. A threshold shift is the vacuum step of a blank, which is the same stack with a layer of HfO₂, less this stack's.", "check_against_measurements": "This method missed its check: for six elements, differences between mean shifts were 0.32 V off, where 0.25 was allowed and predicting no change gives 0.44. That supports a large change's direction, and not its size. The other quantities are unchecked. No measured shift was compared for Cs. No measured shift was compared for Tl.", "limits": "There is no silicon channel, gate metal or fixed charge, and the layer was put at the interface by hand. The potentials have no explicit long-range electrostatics. PET-MAD's energies favour large dipoles more than r²SCAN's do, so it probably exaggerates differences between layers. The slab's free faces can set its gap. The melt's height is fixed by an assumed volume for each oxide, which the added thickness mostly repeats.", "note": "This is one small glass. Its step scatters from glass to glass by 0.6 to 1.2 V, depending on the layer, so only the mean of many is a prediction. A state's shares are as the DFT code divides it among the atoms, and another division would give other shares.", "zero_of_the_shifts": "The blank only adds HfO₂ to HfO₂, which should shift nothing, yet its vacuum step lies 0.26 ± 0.05 V from that of the stack with no layer, for an unknown cause. So the zero of these shifts is unsure by about that much, and those from the blank were mostly more negative than the measured ones.", "threshold_shift_of_all_cells_V": {"mean": -1.722, "standard_error": 0.103, "cells": 122, "mean_from_the_stack_with_no_layer": -1.457}, "r2SCAN": {"vacuum_step_hafnia_less_silica_eV": 1.532, "slab_gap_eV": 2.214, "highest_filled_state_shares": {"Si": 0.0, "O": 0.87, "Hf": 0.04, "Cs": 0.01, "Tl": 0.08}, "lowest_empty_state_shares": {"Si": 0.28, "O": 0.69, "Hf": 0.0, "Cs": 0.01, "Tl": 0.01}, "threshold_shift_V": -3.444, "largest_force_left_eV_per_angstrom": 0.418, "dopants": {"Cs": {"effective_coordination_number": 5.74, "oxygen_bond_angstrom": 3.089, "share_of_its_oxygens_on_Si": 0.58, "share_of_its_oxygens_on_Hf": 0.46}, "Tl": {"effective_coordination_number": 2.54, "oxygen_bond_angstrom": 2.449, "share_of_its_oxygens_on_Si": 0.0, "share_of_its_oxygens_on_Hf": 1.0}}, "Si_O_Si_bridges": 47, "oxygens_on_one_Si": 2, "O_O_bonds": 0}, "structure_from_the_learned_potentials": {"cell_angstrom": [10.5, 10.5, 30.0], "elements": "Si Si O O O O Si Si O Si Si Si O O Si O O O O O Si Si Si O Si Si O O Si Si O Si O O O O O Si Si O O O O O O O O O O O Si O Si O O O Si O O O Si O O O O O O O O Si Si O O O O O O O O Hf Hf O Hf Hf O O Hf O O Hf Hf O O O Hf O O O O O O O Hf O O Hf Hf Hf Hf O O Hf Hf O O O Hf Hf O O O O O O Hf O O Hf Hf O O O O Hf O O Hf O O O Hf O Hf O Cs O Cs Tl Cs Tl Cs O Tl Tl O O", "tags": "010100010111011111010101011000001110111100011011101101011010000110011010122222112222222112211212121211111112222112212221112122121212211111221111111111111111", "positions_angstrom": [[0.085, 1.847, 6.367], [0.956, 7.954, 9.294], [5.733, 1.923, 9.029], [1.59, 3.251, 11.603], [9.48, 2.924, 5.736], [9.494, 8.159, 6.307], [8.336, 3.964, 6.362], [1.107, 9.449, 13.752], [6.788, 7.422, 6.077], [3.269, 3.006, 11.491], [6.926, 1.924, 10.085], [3.838, 0.142, 12.478], [6.843, 3.628, 5.788], [3.211, 6.851, 11.776], [4.523, 7.726, 11.366], [4.1, 3.668, 12.61], [5.831, 7.096, 12.085], [10.171, 9.588, 12.906], [8.656, 5.58, 6.258], [8.265, 7.532, 13.021], [0.212, 9.227, 6.658], [0.262, 4.15, 11.371], [4.4, 2.756, 8.634], [9.488, 3.715, 12.339], [8.275, 7.118, 6.739], [8.743, 7.325, 9.821], [1.197, 8.276, 10.888], [4.267, 8.167, 5.295], [3.259, 9.254, 6.046], [3.869, 7.798, 8.414], [1.657, 8.867, 5.934], [5.261, 3.991, 6.049], [7.396, 2.234, 13.204], [8.0, 6.237, 10.75], [1.401, 7.816, 13.442], [4.216, 2.88, 5.424], [4.337, 9.265, 11.799], [6.663, 0.819, 12.76], [7.307, 6.45, 12.213], [3.608, 3.345, 9.902], [1.594, 2.156, 5.818], [10.28, 0.24, 6.171], [2.362, 7.375, 8.842], [4.752, 7.791, 9.765], [2.389, 10.266, 13.124], [8.092, 7.309, 8.359], [8.407, 1.554, 9.474], [3.462, 1.33, 11.453], [7.209, 3.334, 10.854], [3.715, 9.208, 7.616], [7.84, 3.578, 12.338], [8.753, 8.714, 10.765], [5.203, 6.975, 5.974], [7.287, 4.995, 12.91], [8.313, 3.641, 7.943], [7.644, 10.046, 13.033], [8.732, 8.993, 12.418], [0.012, 2.103, 7.968], [10.256, 6.89, 9.394], [4.516, 6.73, 7.414], [3.172, 1.799, 6.095], [5.078, 5.465, 5.349], [3.427, 1.845, 7.706], [0.734, 5.719, 11.725], [10.123, 3.713, 9.91], [3.462, 0.288, 5.538], [4.916, 3.97, 7.661], [5.163, 0.592, 13.384], [6.526, 0.798, 11.152], [9.313, 2.744, 8.836], [1.619, 7.092, 11.979], [0.502, 9.185, 8.276], [7.976, 0.508, 18.95], [4.356, 4.136, 22.892], [1.879, 2.381, 24.65], [4.688, 5.886, 24.703], [9.938, 2.379, 24.704], [1.879, 5.884, 24.65], [4.697, 5.56, 17.246], [3.805, 2.387, 18.597], [3.245, 9.383, 23.177], [7.128, 9.385, 24.648], [5.833, 7.632, 24.278], [0.582, 4.128, 24.279], [4.356, 0.634, 22.893], [1.828, 7.634, 22.691], [0.581, 7.63, 24.278], [7.58, 4.641, 15.991], [0.226, 9.565, 17.763], [0.584, 0.629, 24.279], [8.496, 9.382, 23.176], [10.379, 0.885, 20.106], [3.292, 7.441, 19.028], [9.608, 0.63, 22.892], [6.327, 4.389, 17.44], [7.078, 7.63, 22.691], [2.633, 2.051, 16.78], [1.879, 9.381, 24.65], [0.635, 9.033, 20.441], [7.13, 5.885, 24.651], [10.075, 1.874, 17.343], [3.067, 9.435, 21.1], [1.673, 4.315, 20.548], [8.334, 5.839, 21.051], [5.148, 1.13, 19.559], [2.024, 7.597, 20.588], [6.987, 4.383, 20.551], [3.244, 5.885, 23.177], [5.831, 0.632, 24.279], [4.687, 9.382, 24.703], [7.126, 2.381, 24.648], [7.142, 7.482, 20.449], [1.133, 0.694, 17.026], [9.939, 5.88, 24.701], [1.828, 4.132, 22.694], [6.604, 6.036, 18.821], [8.495, 2.379, 23.178], [8.495, 5.88, 23.176], [4.685, 2.386, 24.705], [8.261, 9.39, 21.103], [5.271, 2.663, 17.12], [0.784, 6.115, 20.23], [9.606, 4.128, 22.893], [7.927, 2.399, 20.975], [3.245, 2.385, 23.176], [7.078, 0.632, 22.692], [0.056, 3.58, 19.761], [5.83, 4.134, 24.28], [9.225, 2.29, 19.22], [7.075, 4.134, 22.694], [2.698, 2.332, 20.876], [1.828, 0.635, 22.692], [9.606, 7.631, 22.889], [9.526, 9.532, 19.347], [3.133, 5.807, 21.099], [2.861, 4.246, 18.912], [6.712, 0.392, 20.548], [5.695, 6.016, 20.99], [4.357, 7.634, 22.89], [9.938, 9.38, 24.703], [1.772, 0.435, 20.61], [2.438, 0.626, 18.721], [4.437, 5.745, 19.343], [8.366, 8.009, 18.89], [7.102, 7.668, 16.183], [1.014, 9.987, 15.234], [0.795, 0.667, 10.472], [6.802, 0.931, 16.682], [9.814, 5.837, 18.005], [3.468, 3.791, 15.253], [2.404, 7.177, 16.336], [5.886, 9.078, 20.195], [9.515, 3.488, 15.399], [4.515, 9.426, 18.322], [7.851, 3.714, 18.715], [5.28, 3.81, 19.516]]}, "structure_after_r2SCAN": {"cell_angstrom": [10.5, 10.5, 30.0], "elements": "Si Si O O O O Si Si O Si Si Si O O Si O O O O O Si Si Si O Si Si O O Si Si O Si O O O O O Si Si O O O O O O O O O O O Si O Si O O O Si O O O Si O O O O O O O O Si Si O O O O O O O O Hf Hf O Hf Hf O O Hf O O Hf Hf O O O Hf O O O O O O O Hf O O Hf Hf Hf Hf O O Hf Hf O O O Hf Hf O O O O O O Hf O O Hf Hf O O O O Hf O O Hf O O O Hf O Hf O Cs O Cs Tl Cs Tl Cs O Tl Tl O O", "tags": "010100010111011111010101011000001110111100011011101101011010000110011010122222112222222112211212121211111112222112212221112122121212211111221111111111111111", "positions_angstrom": [[0.085, 1.847, 6.367], [0.941, 7.925, 9.285], [5.733, 1.923, 9.029], [1.552, 3.098, 11.609], [9.48, 2.924, 5.736], [9.494, 8.159, 6.307], [8.336, 3.964, 6.362], [1.155, 8.934, 13.903], [6.788, 7.422, 6.077], [3.231, 2.822, 11.537], [6.921, 1.84, 10.086], [3.718, -0.082, 12.581], [6.843, 3.628, 5.788], [3.212, 6.591, 11.52], [4.491, 7.568, 11.312], [4.106, 3.512, 12.592], [5.796, 6.905, 11.997], [10.183, 9.174, 13.094], [8.656, 5.58, 6.258], [8.178, 7.314, 13.043], [0.212, 9.227, 6.658], [0.239, 4.005, 11.397], [4.4, 2.756, 8.634], [9.478, 3.549, 12.369], [8.275, 7.118, 6.739], [8.752, 7.213, 9.828], [1.183, 8.155, 10.888], [4.267, 8.167, 5.295], [3.259, 9.254, 6.046], [3.869, 7.798, 8.414], [1.657, 8.867, 5.934], [5.261, 3.991, 6.049], [7.351, 2.05, 13.16], [7.998, 6.093, 10.716], [1.544, 7.422, 13.365], [4.216, 2.88, 5.424], [4.176, 9.036, 11.86], [6.626, 0.634, 12.725], [7.265, 6.267, 12.176], [3.577, 3.179, 9.934], [1.594, 2.156, 5.818], [10.28, 0.24, 6.171], [2.362, 7.375, 8.842], [4.78, 7.801, 9.733], [2.32, 9.981, 13.34], [8.092, 7.309, 8.359], [8.393, 1.527, 9.416], [3.285, 1.119, 11.577], [7.214, 3.229, 10.875], [3.715, 9.208, 7.616], [7.829, 3.403, 12.376], [8.79, 8.544, 10.833], [5.203, 6.975, 5.974], [7.268, 4.832, 12.924], [8.313, 3.641, 7.943], [7.68, 9.904, 12.976], [8.73, 8.752, 12.51], [0.012, 2.103, 7.968], [10.26, 6.832, 9.317], [4.516, 6.73, 7.414], [3.172, 1.799, 6.095], [5.078, 5.465, 5.349], [3.427, 1.845, 7.706], [0.692, 5.569, 11.626], [10.092, 3.662, 9.927], [3.462, 0.288, 5.538], [4.916, 3.97, 7.661], [5.137, 0.355, 13.337], [6.525, 0.663, 11.103], [9.313, 2.744, 8.836], [1.655, 6.873, 11.858], [0.502, 9.185, 8.276], [8.001, -1.635, 19.1], [4.346, 1.962, 23.053], [1.87, 0.206, 24.811], [4.679, 3.711, 24.865], [9.929, 0.204, 24.866], [1.87, 3.709, 24.812], [4.565, 3.341, 17.365], [3.804, 0.284, 18.961], [3.236, 7.208, 23.338], [7.119, 7.21, 24.81], [5.824, 5.457, 24.44], [0.572, 1.953, 24.44], [4.346, -1.541, 23.054], [1.819, 5.459, 22.852], [0.572, 5.455, 24.439], [7.498, 2.47, 16.153], [0.113, 7.501, 17.669], [0.575, -1.546, 24.441], [8.487, 7.207, 23.338], [10.593, -1.212, 19.73], [3.19, 5.325, 19.133], [9.599, -1.544, 23.053], [6.261, 2.259, 17.628], [7.069, 5.455, 22.852], [2.43, 0.237, 17.377], [1.87, 7.206, 24.811], [0.621, 6.951, 20.494], [7.12, 3.71, 24.812], [9.854, 0.051, 17.476], [3.051, 7.262, 21.256], [1.62, 2.214, 20.754], [8.287, 3.662, 21.188], [5.223, -0.984, 19.8], [1.978, 5.462, 20.747], [6.918, 2.23, 20.783], [3.235, 3.71, 23.338], [5.822, -1.543, 24.44], [4.678, 7.207, 24.865], [7.117, 0.206, 24.81], [7.152, 5.316, 20.545], [0.969, -1.148, 17.509], [9.93, 3.705, 24.863], [1.819, 1.958, 22.855], [6.458, 4.028, 18.872], [8.486, 0.204, 23.339], [8.486, 3.705, 23.338], [4.676, 0.211, 24.866], [8.316, 7.224, 21.208], [5.198, 0.525, 17.327], [0.731, 3.986, 20.386], [9.596, 1.953, 23.054], [7.914, 0.198, 21.151], [3.236, 0.21, 23.338], [7.069, -1.543, 22.854], [-0.014, 1.395, 20.099], [5.821, 1.959, 24.441], [9.13, 0.213, 19.411], [7.066, 1.959, 22.855], [2.72, 0.166, 20.992], [1.819, -1.54, 22.853], [9.597, 5.456, 23.051], [9.515, 7.37, 19.365], [3.109, 3.715, 21.267], [2.826, 2.184, 19.166], [6.748, -1.794, 20.741], [5.682, 3.876, 21.114], [4.348, 5.459, 23.051], [9.929, 7.205, 24.865], [1.806, -1.747, 20.733], [2.608, -1.653, 18.902], [4.357, 3.665, 19.49], [8.424, 5.796, 18.971], [7.118, 5.489, 16.289], [1.045, 8.982, 15.453], [0.45, 0.534, 10.875], [6.77, -1.158, 16.826], [9.923, 3.564, 18.074], [3.22, 1.853, 15.858], [2.334, 5.542, 16.332], [5.897, 6.907, 20.353], [9.368, 1.31, 15.404], [4.579, 7.322, 18.469], [7.794, 1.656, 18.933], [5.249, 1.722, 19.681]]}, "run_times": ["melt and quench of 2 cells with the learned potential PET-MAD, 64 runs (156 atoms): 1,880 to 4,487 s each on 4 vCPUs (AMD EPYC, Intel Xeon).", "r²SCAN relaxation, 124 runs (156 atoms): 123 to 1,184 s each on 16 vCPUs (AMD EPYC, Intel Xeon).", "HSE06 single point, 4 runs (156 atoms): 455 to 1,571 s each on 16 vCPUs (AMD EPYC, Intel Xeon)."]}